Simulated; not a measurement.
{"formula": "Y2UPuP4", "space_group": "P2/m", "property": "relaxed structure and formation energy", "method": {"name": "r²SCAN", "program": "dft", "known_error": "On compounds of Pa to Cm in our tests, with or without rVV10, it missed over 50 measured formation enthalpies by 0.07 to 0.08 eV per atom and 147 volumes by 2.2% on average."}, "notes": ["A learned potential took the relaxation's first steps, and DFT finished it. No distortion of lower symmetry was looked for, except any that an order of spins or orbitals brings, so the crystal may be unstable against one.", "The values with spin–orbit coupling rest on a further run, with no atom moved and the spins started along c. All the others leave it out. With Pa to Cm we haven't tested the coupling's effect on the formation energy against measurement, and it can differ much between functionals and between programs.", "The hull is built from a list of measured and predicted phases of these elements, in the same method. Most of those were relaxed by a learned potential and then loosely by DFT, which in a few left the potential's cell as it was.", "In our tests the cohesive energies of 22 transition metals missed by 0.4 eV per atom on average, and a compound carries its elements' errors in proportion.", "In our tests the cohesive energies of Th to Cm missed by up to 1 eV per atom.", "The density takes Pu's mass number as 244.", "The states at the Fermi level are averaged over about 0.1 eV.", "A label such as Y1 counts that element's sites, in the structure's order.", "Our list of phases has no other structure of this formula, so none was compared.", "A partly filled 5f shell has several states in r²SCAN, and a calculation can end in one that is up to 0.1 eV per atom above the lowest, with another gap and another ranking of the magnetic orders. In our tests, r²SCAN's volumes for metals with moments on uranium, plutonium or americium ran from 6% too small to 15% too large.", "The moments on uranium and plutonium are the spins alone, without the orbital moment, which opposes the spin and is usually as large or larger. The real moments on uranium and plutonium, and their order, may be quite different, and in many such metals they vanish. With five 5f electrons plutonium's real moment is about 1 μB at most, and with six it is zero, so a larger spin here doesn't mean a larger real moment.", "Uranium and plutonium have no stable isotopes, so this crystal is radioactive.", "r²SCAN can give a metal moments that are too large, or that the real one lacks, and can choose the wrong order."], "caution": "Some of these results are doubtful; see the notes after them.", "structure": {"cell": {"a": 7.005, "b": 4.02, "c": 6.981, "beta": 109.14}, "sites": [["Y", "1a", 0, 0, 0], ["Y", "1e", 0.5, 0.5, 0], ["U", "1f", 0, 0.5, 0.5], ["Pu", "1g", 0.5, 0, 0.5], ["P", "2m", 0.249, 0, 0.7513], ["P", "2n", 0.2465, 0.5, 0.2509]], "relaxed_in": "r²SCAN", "before_relaxation": {"source": "a calculated one from the Alexandria database", "left_out_as_compressed": true, "compared_with": "the relaxed cell, which is over 3% larger"}}, "values": {"formation_energy_eV_per_atom": -1.658, "energy_above_hull_meV_per_atom": 1, "cohesive_energy_eV_per_atom": 5.47, "band_gap_eV": 0.0, "states_at_fermi_level_per_eV_per_atom": 0.55, "unenhanced_sommerfeld_coefficient_mJ_per_K2_per_mol_of_atoms": 1.3, "density_g_per_cm3": 7.01, "volume_Å3_per_atom": 23.22, "magnetic_order": "antiferromagnetic", "kind_of_order_is_decided_in_this_method": true, "net_moment_μB_per_formula_unit": 0.0, "formation_energy_with_spin_orbit_eV_per_atom": -1.666, "band_gap_with_spin_orbit_eV": 0.0, "states_at_fermi_level_with_spin_orbit_per_eV_per_atom": 0.54, "dimensions_of_bonding": 3, "is_polar": false, "nearest_neighbours_Å": {"U–P": 2.82, "Y–P": 2.84, "Pu–P": 2.86}, "neighbours": {"Y1": "6 P (2 at 2.84 and 4 at 2.85 Å) [YP₆ octahedron]", "Y2": "6 P (4 at 2.85 and 2 at 2.87 Å) [YP₆ octahedron]", "U": "6 P (2 at 2.82 and 4 at 2.86 Å) [UP₆ octahedron]", "Pu": "6 P at 2.86 Å [PuP₆ octahedron]", "P1": "3 Y (1 at 2.84 and 2 at 2.85 Å), 2 U at 2.86 Å and 1 Pu at 2.86 Å", "P2": "1 U at 2.82 Å, 3 Y (2 at 2.85 and 1 at 2.87 Å) and 2 Pu at 2.86 Å"}, "lowest_mixture_of_other_formulas": [{"formula": "YUP2", "space_group": "R-3m", "share_of_atoms": 0.5, "formation_energy_eV_per_atom": -1.624, "structure_is_by_analogy": true}, {"formula": "YPu5P6", "space_group": "C2/m", "share_of_atoms": 0.3, "formation_energy_eV_per_atom": -1.578, "structure_is_from": "Alexandria"}, {"formula": "YP", "space_group": "Fm-3m", "share_of_atoms": 0.2, "formation_energy_eV_per_atom": -1.872, "structure_is_from": "the Materials Project"}], "energy_above_that_mixture_meV_per_atom": 1}, "notes_on_the_results": {"notes": ["Through its 6 P, Y1 shares edges with 6 Y, 4 U and 2 Pu, and corners with 6 Pu. Through its 6 P, Y2 shares edges with 6 Y, 2 U and 4 Pu, and corners with 6 U. Through its 6 P, U shares edges with 6 Y, 2 U and 4 Pu, and corners with 6 Y. Through its 6 P, Pu shares edges with 6 Y, 4 U and 2 Pu, and corners with 6 Y.", "The formation energy is relative to hcp Y (ferromagnetic in r²SCAN, unlike the real metal; the moments lower that metal by about 40 meV per Y atom), α-U, distorted δ-Pu (not its usual form, antiferromagnetic in r²SCAN, unlike the real metal) and black P (measured enthalpies usually start from red P or else from white P, which lies higher).", "Relaxing the crystal in its magnetic order failed or led to another order, so its structure is not its own minimum.", "DFT can miss strong correlation in the 5f bands of uranium and plutonium, so the real states at the Fermi level may be quite different."]}, "run_times": {"relaxation_and_ground_state": ["The learned potential PET-OMat, first guess at the structure, which DFT may not use (8 atoms): 8 s on 4 vCPUs (AMD EPYC).", "r²SCAN single point, 4 runs (8 atoms, spin-polarised): from 93 s (54 k-points) to 8.1 min (168 k-points, light settings) on 4 vCPUs (Intel Xeon), summing to 16 min.", "r²SCAN single point, 23 runs (spin-polarised): from 39 s (16 atoms, 100 k-points, light settings) to 13 min (16 atoms, 216 k-points) on 16 vCPUs (Intel Xeon), summing to 86 min.", "r²SCAN relaxation, with its SCF unconverged, 3 runs (spin-polarised): from 70 s (8 atoms, 240 k-points) to 2.9 min (16 atoms, 216 k-points) on 16 vCPUs (Intel Xeon), summing to 6.1 min.", "r²SCAN relaxation, 2 runs (8 atoms, spin-polarised): 6.1 min (432 k-points, 6 steps) and 28 min (240 k-points, 7 steps) on 16 vCPUs (Intel Xeon).", "r²SCAN relaxation, 3 runs (16 atoms, spin-polarised, 5 steps): from 12 min (120 k-points) to 23 min (216 k-points) on 32 vCPUs (Intel Xeon), summing to 50 min.", "r²SCAN single point, with its SCF unconverged (8 atoms, 210 k-points, spin-polarised, light settings): 2.4 min on 16 vCPUs (Intel Xeon).", "r²SCAN single point with band energies (16 atoms, 216 k-points, bands at 154 k-points, spin-polarised): 12 min on 16 vCPUs (Intel Xeon).", "r²SCAN single point with density of states (16 atoms, 70 k-points, 560-point k-mesh for the density of states, spin-polarised): 7.9 min on 16 vCPUs (Intel Xeon).", "r²SCAN+SOC single point with density of states (16 atoms, 70 k-points, 560-point k-mesh for the density of states): 10 min on 16 vCPUs (AMD EPYC).", "Together these used 70 vCPU-hours."]}}